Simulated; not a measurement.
{"formula": "KLiCrO4", "space_group": "Pna2_1", "property": "effective masses", "method": {"name": "r²SCAN without spin–orbit coupling or phonons, as the bare bands' conductivity masses, averaged over each edge's carriers at 300 K", "program": "The DFT code and BoltzTraP2 26.3.1"}, "notes": ["A carrier's mass is the harmonic mean over directions.", "The distance to the next band is the least at one k-point, among the states within 0.1 eV of the edge.", "Values are capped at 50 mₑ. A heavier mass is only rough, and the interpolation's noise can make it far too light.", "Coordinates of k are in the reciprocal axes of the conventional cell.", "The remaining notes are on the crystal's structure and ground state.", "In a chromate or an alkali metal's vanadate, the gap in r²SCAN can be too wide, as four were by 15 to 23% in our tests."], "caution": "Some of these results are doubtful; see the notes after them.", "values": {"electron_mass_mₑ": 14, "electron_masses_by_direction_mₑ": {"along c": 7.5, "along a": 14, "along b": "over 50"}, "electron_density_of_states_mass_mₑ": 13, "effective_density_of_conduction_states_at_300_K_per_cm3": 1.2e+21, "conduction_bottom_at": "zone-boundary point k = (0, 0, 0.5)", "distance_to_the_next_conduction_band_eV": 0.0, "hole_mass_mₑ": 14, "hole_masses_by_direction_mₑ": {"along a": 4.7, "along c": "over 50", "along b": "over 50"}, "hole_density_of_states_mass_mₑ": 17, "effective_density_of_valence_states_at_300_K_per_cm3": 1.8e+21, "valence_top_at": "zone-boundary point k = (0, 0.5, 0.5)", "distance_to_the_next_valence_band_eV": 0.0}, "structure": {"cell": {"a": 8.316, "b": 19.302, "c": 5.159}, "sites": [["K", "4a", 0.0213, 0.2356, 0], ["K", "4a", 0.1777, 0.5504, 0.5276], ["Li", "4a", 0.0029, 0.0566, 0.5439], ["Li", "4a", 0.193, 0.3444, 0.5428], ["Cr", "4a", 0.2026, 0.6768, 0.0438], ["Cr", "4a", 0.2171, 0.927, 0.5384], ["O", "4a", 0.0284, 0.6494, 0.1524], ["O", "4a", 0.0535, 0.9612, 0.6726], ["O", "4a", 0.1343, 0.4796, 0.0847], ["O", "4a", 0.1539, 0.1253, 0.6508], ["O", "4a", 0.1914, 0.9185, 0.2215], ["O", "4a", 0.2033, 0.6781, 0.7285], ["O", "4a", 0.2333, 0.7556, 0.1544], ["O", "4a", 0.2446, 0.352, 0.1712]], "relaxed_in": "r²SCAN", "starting_structure": "a measured one from the Crystallography Open Database"}, "ground_state": {"method": "r²SCAN", "program": "dft", "energy_above_hull_meV_per_atom": 0, "magnetic_order": "none"}, "notes_on_the_results": {"notes": ["Electrons, whose edge lies at the zone-boundary point k = (0, 0, 0.5): 7.48 mₑ along c, 14.5 along a and 240 along b, with a harmonic mean of 14.5. Their density-of-states mass, with all bands and valleys, is 13.2 mₑ. Two bands meet at the edge, to within 5 meV.", "The valence band comes within 0.02 eV of its top at the zone-boundary point k = (0, 0, 0.5) too.", "Holes, whose edge lies at the zone-boundary point k = (0, 0.5, 0.5): 4.74 mₑ along a, 120 along c and 1600 along b, with a harmonic mean of 13.6. Their band comes within 0.02 eV of that edge at the zone-boundary point k = (0, 0, 0.5), where the gap counts as direct. Their density-of-states mass, with all bands and valleys, is 17.2 mₑ. Two bands meet at the edge, to within 5 meV."], "on_the_method": {"known_error": "We have no test on bands as narrow as its electrons' and holes', whose masses depend strongly on the functional, and whose real carriers often hop as small polarons."}}, "run_times": {"this_property": ["r²SCAN single point with band energies, 6 runs (56 atoms, 12 k-points): from 14 s (bands at 2 k-points) to 4.9 min (bands at 320 k-points) on 16 vCPUs (AMD EPYC), summing to 13 min.", "BoltzTraP2, band interpolation and Boltzmann transport (56 atoms, 34 bands, 229 irreducible k-points): 8 s on 4 vCPUs (AMD EPYC).", "Together these used 3.6 vCPU-hours."]}}